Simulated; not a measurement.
{"formula": "SrCa3Ag", "space_group": "P2_1/m", "property": "electric field gradients and quadrupole couplings", "method": {"name": "r²SCAN", "program": "dft", "known_error": "In our tests on 74 crystals, 83 quadrupole couplings of various elements lay typically 10% from the measured ones, and within 25% four times in five, though small ones can be far off."}, "notes": ["The gradients are for atoms at rest. Vzz is the tensor's principal value of largest size. A coupling is the size of eQVzz/h, for the isotope's tabulated quadrupole moment Q (Stone, IAEA, INDC(NDS)-0833, 2021). A site's number counts its element's sites in the structure's order."], "caution": "Some of these results are doubtful; see the notes after them.", "structure": {"cell": {"a": 6.298, "b": 7.909, "c": 8.044, "beta": 99.72}, "sites": [["Sr", "2e", 0.0192, 0.25, 0.0849], ["Ca", "2e", 0.9063, 0.25, 0.5744], ["Ca", "4f", 0.4565, 0.0136, 0.7555], ["Ag", "2e", 0.3505, 0.25, 0.4522]], "relaxed_in": "r²SCAN", "starting_structure": "a calculated one from the Alexandria database"}, "values": {"sites": {"Sr": {"Vzz_1e21_V_per_m2": -2.03, "asymmetry": 0.07, "isotope": "87Sr", "quadrupole_coupling_size_MHz": 15.0, "highest_NQR_line_MHz": 2.5}, "Ca1": {"Vzz_1e21_V_per_m2": -1.98, "asymmetry": 0.3, "Vzz_axis": "at 12° to its shortest bond (to Ag)", "isotope": "43Ca", "quadrupole_coupling_size_MHz": 1.96, "highest_NQR_line_MHz": 0.416}, "Ca2": {"Vzz_1e21_V_per_m2": 1.48, "asymmetry": 0.45, "Vzz_axis": "at 81° to its shortest bond (to Ag)", "isotope": "43Ca", "quadrupole_coupling_size_MHz": 1.46, "highest_NQR_line_MHz": 0.306}, "Ag": {"Vzz_1e21_V_per_m2": -4.61, "asymmetry": 0.9}}}, "ground_state": {"method": "r²SCAN", "program": "dft", "energy_above_hull_meV_per_atom": 53, "magnetic_order": "none"}, "notes_on_the_results": {"notes": ["At Sr and Ag, a coarser mesh of k-points may change the gradient by up to a quarter, or by 0.04 × 10²¹ V/m² where it is small.", "Where the asymmetry is near 1, Vzz's sign and axis say little.", "The remaining notes are on the crystal's structure and ground state.", "Another structure of this formula, one from Alexandria in space group Cm, lies 31 meV per atom below the crystal.", "No moments are counted, by the atomic spheres and the net moment, but the run that gives the ground state's energy is spin-polarised, which the real crystal may not be. Its spin density's absolute value adds up to 0.05 μB per atom. Other results here may be for a state without spin."]}, "run_times": {"this_property": ["r²SCAN single point with electric field gradients, 2 runs (10 atoms): 23 s (490 k-points) and 25 s (1,008 k-points) on 16 vCPUs."]}}